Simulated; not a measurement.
{"formula": "Ba2Cu2NpSe5", "space_group": "C2/m", "property": "band gap", "method": {"name": "HSE06, without phonons or spin–orbit coupling", "program": "dft", "known_error": "We have no test on such magnets, and in our tests on four magnetic dioxides of actinides HSE06 missed the measured gap by 0.3 eV on average."}, "notes": ["Whether the gap is direct is judged in the zone of the magnetic cell, which is twice as large as the crystal's primitive cell and folds its bands.", "Spin–orbit coupling, which is left out, splits a partly filled f shell, and may change this gap markedly.", "The remaining notes are on the crystal's structure and ground state.", "A partly filled 5f shell has several states in r²SCAN, and a calculation can end in one that is up to 0.1 eV per atom above the lowest, with another gap and another ranking of the magnetic orders.", "The ground state's moments on neptunium are the spins alone, without the orbital moments that spin–orbit coupling brings. The real moments on neptunium, and their order, may be quite different, or they may vanish.", "r²SCAN puts the filled 5f levels of neptunium too high and the empty ones too low, so the real gap may be much wider than r²SCAN's.", "r²SCAN+rVV10 can choose the wrong magnetic order, or give one to a crystal that really has none."], "caution": "The crystal's structure or ground state is in some doubt; see the notes after the results.", "values": {"band_gap_eV": 1.26, "gap_type": "indirect", "least_direct_gap_eV": 1.36, "band_gap_with_spin_orbit_eV": null}, "structure": {"cell": {"a": 14.038, "b": 4.219, "c": 9.661, "beta": 115.96}, "sites": [["Ba", "4i", 0.1755, 0, 0.6999], ["Cu", "4i", 0.4475, 0, 0.7082], ["Np", "2a", 0, 0, 0], ["Se", "2d", 0, 0.5, 0.5], ["Se", "4i", 0.1473, 0, 0.311], ["Se", "4i", 0.3839, 0, 0.0621]], "relaxed_in": "r²SCAN+rVV10", "starting_structure": "a calculated one, made by putting other elements into a structure from the Materials Project or the Crystallography Open Database and relaxing it with the learned potential PET-OMat"}, "ground_state": {"method": "r²SCAN+rVV10", "program": "dft", "energy_above_hull_meV_per_atom": 0, "band_gap_eV": 0.57, "band_gap_with_spin_orbit_eV": 0.56, "magnetic_order": "antiferromagnetic"}, "notes_on_the_results": {"notes": ["HSE06 with spin–orbit coupling isn't set up here for magnets. The change that the coupling makes in r²SCAN+rVV10 would leave a gap of 1.25 eV, but what it does to this partly filled shell there needn't hold in HSE06.", "The remaining notes are on the crystal's structure and ground state.", "The ground state's band edges weren't searched for again with spin–orbit coupling, so its gap with that may be too wide."]}, "run_times": {"this_property": ["HSE06 single point with band energies (20 atoms, 18 k-points, bands at 8 k-points, spin-polarised): 24 min on 32 vCPUs (Intel Xeon).", "PBEsol+U single point, 2 runs (20 atoms, 8 k-points, spin-polarised): 34 s to 7.3 min each on 4 vCPUs (Intel Xeon).", "PBEsol+U search for the lowest filling of the orbitals (20 atoms, 8 k-points, spin-polarised, light settings): 8.7 min on 4 vCPUs (Intel Xeon).", "HSE06 single point with band energies, with its SCF unconverged, 2 runs (20 atoms, 18 k-points, bands at 8 k-points, spin-polarised): 11 to 17 min each on 32 vCPUs (Intel Xeon).", "Together these used 29 vCPU-hours."]}}